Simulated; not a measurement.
{"material": "amorphous Si₇₀Y₃₀ oxide", "nominal_atomic_percent": {"O": 64.91, "Si": 24.56, "Y": 10.53}, "how_its_cells_were_made": "The learned potential PET-MAD-S 1.6 cooled 6 melts of about 98 atoms (starting temperature 4000 to 4400 K) at 87 to 96 K/ps, with its pressure corrected to DFT's, to 45% of their starting temperature, and then to 300 K in a few ps. VASP, in r²SCAN+rVV10 without spin, then relaxed each glass's atoms and volume at 0 K. Springs kept the hot anions from pairing. So fast a quench leaves more disorder than a real glass has, and the composition may really crystallise or unmix.", "cells": 6, "density": {"method": "The volume that VASP's r²SCAN+rVV10 gave after the learned potential's quench.", "known_error": "It was 4% from the measured density (root mean square) in 45 oxide glasses and dense films.", "g_per_cm3": 3.26}, "thermal_conductivity": {"method": "Calculated by the harmonic theory of Allen and Feldman, in r²SCAN+rVV10 without spin, by our plane-wave PAW DFT code. That relaxed each cell's atoms again at its volume, to 0.003 eV/Å, and found its force constants by perturbation theory, at 500 eV and Γ. They were interpolated to 4×4×4 wavevectors, with the long-ranged forces of the Born charges. A mode's diffusivity sums its couplings to the others by the heat flux, and we gave that sum's delta function a Gaussian's standard deviation of 1.3 to 1.4 meV, which is four spacings of the lower half of the modes. The modes have Bose–Einstein statistics, and the structure is frozen at every temperature. Anharmonicity, the long free paths of sound waves, any electrons' heat and a film's interfaces are left out.", "known_error": "It usually reads low, and it failed its check on films. For about 55 bulk oxide glasses at room temperature, it gave a median 0.8 of the measured value, and 0.65 to 1.1 for eight in ten. About a quarter of those were measured as diffusivities, which we multiplied by our own heat capacities. For 19 oxide and nitride films the median was 0.8 too, but that range was 0.5 to 1.6, and it predicted the changes between one laboratory's films no better than assuming none. In–Zn and In–Ga–Zn oxides read 0.45 to 0.75, and no oxide of Hf or Zr could be checked. Other temperatures are nearly unchecked, and the cold values can be much lower still, as Si₃N₄'s was at 100 K.", "numerical_tests": "In tests on three to fourteen oxide cells each, other k-points, a higher cutoff or HSE06 moved the value at 300 K by under 2%. Twice the atoms moved Al₂O₃'s by 2%, and SiO₂'s by −1 ± 8%. VASP's force constants, with our own sum, agreed within 3% in two cells.", "cautions": ["Some of these results are doubtful; see the notes after them."], "at_300_k_w_per_m_k": 0.764, "its_standard_error_over_the_cells": 0.02, "by_cell_at_300_k_w_per_m_k": {"1": 0.717, "2": 0.76, "3": 0.726, "4": 0.793, "5": 0.818, "6": 0.768}, "thermal_diffusivity_at_300_k_mm2_per_s": 0.389, "by_temperature_w_per_m_k": {"100 K": 0.408, "150 K": 0.548, "200 K": 0.644, "250 K": 0.712, "300 K": 0.764, "400 K": 0.835, "500 K": 0.88, "600 K": 0.909}, "notes_on_the_results": {"cautions": ["In cells 3 and 6, some interpolated modes away from Γ are imaginary, and are left out."]}}, "minimum_thermal_conductivity": {"method": "Cahill and Pohl's formula, for comparison, with the speeds of sound from Voigt's averages of VASP's r²SCAN+rVV10 elastic constants. For those a learned potential proposed how the ions follow a strain.", "known_error": "For about 75 oxides and nitrides, the value at 300 K was a median 1.0 times the measured one, and 0.7 to 1.6 for eight in ten. Such cells' Young's moduli average about a fifth under the measured ones, so the speeds are probably a tenth low.", "longitudinal_and_transverse_speeds_km_per_s": [5.54, 3.09], "at_300_k_w_per_m_k": 1.0, "at_high_temperature_w_per_m_k": 1.1}, "thermodynamics": {"method": "Our harmonic sums over the same r²SCAN+rVV10 modes of our DFT code, at constant volume.", "known_error": "They weren't checked against measurements. They leave out anharmonicity, expansion, the glass transition and the configurational entropy.", "heat_capacity_j_per_g_k": {"100 K": 0.234, "150 K": 0.357, "200 K": 0.457, "250 K": 0.537, "300 K": 0.603, "400 K": 0.7, "500 K": 0.764, "600 K": 0.807}, "vibrational_entropy_at_300_k_j_per_k_and_mole_of_atoms": 16.1, "zero_point_energy_mev_per_atom": 92.5}, "vibrations": {"method": "Our sums over the same harmonic r²SCAN+rVV10 modes and Allen–Feldman diffusivities of our DFT code, with the cells pooled. A participation ratio is 1 where all atoms share a mode's energy equally.", "known_error": "They weren't checked against measurements. In four cells of various glasses, VASP's wavenumbers agreed within about 5 cm⁻¹ (root mean square). So small a cell describes the lowest band poorly, and overstates a localised mode's participation ratio.", "columns": ["per cent of the modes", "their mean diffusivity in mm²/s", "per cent of the conductivity at 300 K", "their mean participation ratio at Γ", "per cent of the infrared intensity at Γ, by the Born charges of every cell"], "by_wavenumber_per_cm": {"0 to 100": [6.8, 0.784, 21.0, 0.31, 0.6], "100 to 200": [14.8, 0.541, 30.7, 0.37, 2.7], "200 to 300": [14.0, 0.362, 18.1, 0.42, 5.2], "300 to 400": [12.5, 0.288, 11.4, 0.42, 6.8], "400 to 500": [12.3, 0.294, 10.0, 0.43, 11.0], "500 to 600": [7.2, 0.205, 3.5, 0.34, 4.5], "600 to 700": [4.2, 0.139, 1.1, 0.26, 2.6], "700 to 800": [5.0, 0.165, 1.2, 0.22, 4.5], "800 to 900": [3.5, 0.066, 0.3, 0.11, 6.9], "900 to 1000": [7.7, 0.154, 1.0, 0.15, 27.0], "1000 to 1100": [7.5, 0.228, 1.1, 0.19, 18.7], "1100 to 1200": [3.7, 0.264, 0.5, 0.12, 8.0], "1200 to 1300": [0.7, 0.095, 0.0, 0.04, 1.7]}}, "dielectric_response": {"method": "Perturbation theory in r²SCAN+rVV10 by our DFT code, on a shifted 2×2×2 mesh, with the ions' part from the harmonic modes at Γ. One soft mode can dominate that part in a cell, so these are medians over every cell.", "known_error": "These weren't themselves checked against measurements. In 356 oxide cells both constants were a median 2% above those of a method in VASP, whose static constant erred by about 25% against measured oxides. That one was 1.6 to 1.8 times too high for five of nine films with much La or Zr, and only 0.4 to 0.6 of the four highest measured constants, those of Nb₂O₅, SrTa₂O₆, LaLuO₃ and a bismuth borate.", "electronic_dielectric_constant": 2.73, "static_dielectric_constant": 8.03, "mean_born_charges_e": {"O": -1.81, "Si": 3.25, "Y": 3.64}}, "run_times": ["r²SCAN+rVV10 relaxation, perturbation theory with a field and Allen–Feldman sums in our DFT code, 6 runs (97 to 102 atoms): 402 to 477 s each on 16 vCPUs (AMD EPYC)."]}